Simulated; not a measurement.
{"fragment": "Al(N(CH3)3)", "formula": "AlC3H9N", "face": "Ru(0001)", "about": "Part of a network of reactions for the thermal atomic layer deposition of Ru on itself. The slab was cut from the crystal at rev-vdW-DF2's lattice (a = 2.711, c = 4.276 Å), and is 6.4 Å thick, with its lowest 50% of atoms held. In rev-vdW-DF2's tests of this slab with Cl, CO and an adatom, a finer k-mesh than the energies' moved an energy of adsorption by up to 0.01 eV (0.5%), a wider cell (where the site was the same) by 0.01 eV (0.6%), and more held layers by 0.07 eV (3.3%), where the percentages are of those energies' mean size.", "method": "Plane-wave PAW DFT. rev-vdW-DF2 made the structures and vibrations, from starts that learned potentials proposed, and r²SCAN+rVV10, optB88-vdW and RPBE are single points on those structures. optB88-vdW is close kin to rev-vdW-DF2, so their agreement shows little, and RPBE has no dispersion, so it binds large fragments too weakly. A star marks what is adsorbed. Each fragment is alone in its cell on a clean face, where a film that grows is crowded and rough. Energies are electronic, with no zero-point energy unless they say so. The slab is Ru64, with its lowest 32 atoms held, in a cell of 1.02 nm² by 25 Å, with a dipole correction. Its k-mesh is 2×2 shifted for structures and 3×3 shifted for energies, which are extrapolated from a Gaussian smearing of 0.2 eV. Each energy had a search for lower electronic states. rev-vdW-DF2's also tested for a magnet, and the other methods have spin only where it found one. Free molecules and solids were relaxed in rev-vdW-DF2 too, in cells and meshes of their own, and each method has one cutoff for them and the slab. Atoms count as bonded within 1.22 times the sum of their covalent radii plus 0.1 Å, and hollows of different stacking aren't told apart. Wavenumbers are with the slab held still, so by the reduced mass the stretch of a bond to one of its atoms is too low, by up to about half where that atom is much the lighter.", "search": "The learned potential PET-MAD relaxed 112 starts, which were made by docking it at random sites. It then tried 96 changes to the lowest. Another learned potential relaxed 144 more starts. DFT relaxed 3 of the proposed structures.", "known_errors": ["Against 9 binding energies of H, O and small molecules on Ru, Rh and Ir, derived from measurements, the mean absolute error was 0.33 eV (29% of the mean size) in rev-vdW-DF2, 0.49 (43%) in r²SCAN+rVV10, 0.33 (29%) in optB88-vdW and 0.29 (25%) in RPBE. In rev-vdW-DF2, all of them were too strong. RPBE's error is mostly that of NH₃ and two alkanes, which it binds too weakly or not at all. In rev-vdW-DF2, 7 differences between them of over 0.2 eV (0.61 on average) were 25% off, and 100% had the right sign. So rev-vdW-DF2 missed our pass mark (0.2 eV and 25%, with differences under 50% off and 85% right in sign). Trends between faces are barely tested. No measured case had a halogen, a precursor or a large ligand, or was on Mo or a compound.", "In all 26 whole reactions that were checked against tabulated enthalpies (of metal halides, carbonyls and RuO₄), all four methods put the way from the gaseous precursor to the film too far uphill, by a mean 1.6 to 1.9 eV a molecule (47% to 57% of the mean size). Their spread doesn't show this error, and how it's shared among the steps is unknown.", "A random 75 early fragments were searched again, about three times as hard and from another seed. In rev-vdW-DF2 that found a state over 0.1 eV lower (3% of a mean formation energy) in 6 of them, by at most 0.8 eV. The larger ones among them had had about 50 to 65 starts on PET-MAD, where later ones have 112."], "formation_energy_eV": {"reaction": "Al(solid) + 3 CH4(g) + NH3(g) → Al(N(CH3)3)* + 3 H2(g)", "rev-vdW-DF2": 0.19, "r²SCAN+rVV10": 0.3, "optB88-vdW": 0.09, "RPBE": 1.65, "range": "1.56 eV, 280% of their mean size (0.21 eV without RPBE)", "signs": "agree"}, "in_rev-vdW-DF2": {"bonded": "Al to 3 Ru", "bonds_to_the_slab_Å": {"Al1–Ru(s)": [2.45, 2.45, 2.45]}, "own_bonds_Å": {"Al1–N6": 2.02, "C2–N6": 1.49, "N6–C7": 1.49, "N6–C11": 1.49}, "bader_charge_e": 1.56, "bader_charges_e": {"Al1": 1.6, "C2": 0.27, "N6": -1.17, "C7": 0.28, "C11": 0.28}, "work_function_eV": {"clean": 5.3, "with_it": 3.08}, "d_band_centre_of_the_bonded_atoms_when_clean_eV": -1.46, "largest_move_of_a_slab_atom_Å": 0.1, "wavenumbers_cm-1": "31 40 49 132 133 138 228 229 232 277 278 399 405 407 529 790 979 980 1038 1081 1082 1219 1228 1229 1393 1394 1424 1431 1431 1434 1452 1453 1461 2925 2926 2931 3012 3013 3014 3036 3038 3038", "poses_and_their_eV_above_it_on_the_structures_mesh": [["Al to 3 Ru", 0.0], ["Al to 3 Ru", 0.09]], "structure_Å": "Al1 0.00 0.00 1.82; C2 -0.01 -1.48 4.27; H3 0.87 -1.99 3.87; H4 -0.91 -1.97 3.87; H5 -0.01 -1.54 5.37; N6 0.01 -0.06 3.85; C7 -1.20 0.65 4.34; H8 -1.22 0.63 5.45; H9 -2.10 0.16 3.94; H10 -1.18 1.69 3.99; C11 1.24 0.61 4.33; H12 1.25 1.65 3.98; H13 1.27 0.59 5.44; H14 2.12 0.09 3.93; Ru(s) -1.44 -0.83 0.02; Ru(s) 1.44 -0.83 0.02; Ru(s) 0.00 1.66 0.02"}, "run_times": ["a search for a fragment's poses with the learned potential PET-MAD (78 atoms): 609 s on 16 vCPUs (Intel Xeon).", "relaxations with a learned potential, and not DFT (78 atoms): 27 s on one shared H100.", "rev-vdW-DF2 relaxation of a slab, 4 runs (64 to 78 atoms): 29 to 230 s each on 16 vCPUs (AMD EPYC).", "rev-vdW-DF2 single point on a slab, with a search for lower electronic states, 3 runs (64 to 78 atoms): 18 to 391 s each on 16 vCPUs (AMD EPYC).", "r²SCAN+rVV10 single point on a slab, with a search for lower electronic states, 2 runs (64 to 78 atoms): 115 to 470 s each on 16 vCPUs (AMD EPYC, Intel Xeon).", "optB88-vdW single point on a slab, with a search for lower electronic states, 2 runs (64 to 78 atoms): 35 to 55 s each on 16 vCPUs (AMD EPYC).", "RPBE single point on a slab, with a search for lower electronic states, 2 runs (64 to 78 atoms): 31 to 48 s each on 16 vCPUs (AMD EPYC).", "rev-vdW-DF2 force constants of an adsorbate by finite differences in the DFT code, 3 runs (78 atoms): 432 to 707 s each on 16 vCPUs (AMD EPYC)."]}